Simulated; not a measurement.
{"material": "amorphous Si₄₅B₃₃Al₂₂ oxide", "family": "silicate glasses and oxynitrides", "design": {"base": "Si", "second": "B", "second_percent": 33, "third": "Al", "third_percent": 22, "fourth": null, "fourth_percent": 0, "nitrogen": 0}, "nominal_atomic_percent": {"Al": 8.07, "B": 12.11, "O": 63.3, "Si": 16.51}, "method": "One cell of this glass, which learned potentials quenched from the melt and DFT then relaxed. One cell's values scatter about the glass's. Springs kept the hot anions from pairing. So fast a quench leaves more disorder than a real glass has, and the composition may really crystallise or unmix. VASP then calculated the cells in r²SCAN+rVV10 at one k-point, without spin. A cell counts as relaxed if no force is over 0.15 eV/Å. A learned potential proposes how the ions follow a strain or a field, and directions in which it slides are pinned. That can leave one cell's modulus a fifth too high. The moduli are Voigt's averages, an upper bound. Neighbours are counted within 1.32 times the cation's usual distance to its three nearest anions, and their means are over the cations. The mean bond length averages each kind of bond's median. The formation energy is from the elements' crystals and molecules, whose runs had their own cutoff and k-meshes, with no correction. The electrons' responses are plain r²SCAN's. The spectrum is of independent electrons on a finer mesh, with the empty bands raised by HSE06's shift. Tauc's line is fitted where α is 30,000 to 200,000 per cm, and no gap is given where it ends well below the cells' lowest transitions. The index is at 633 nm, from ε∞ in a finite field, with that spectrum's dispersion.", "check_against_measurements": {"summary": "Against measurements on dense films and bulk glasses of oxides and oxynitrides, this method's mean error, and its root-mean-square error in a change, were: density 1% low and 5% (45 cases); Young's modulus 18% low and 21% (29 cases); index 1% high and 3% (34 cases); dielectric constant κ 3% low and 37% (76 cases); Tauc gap 13% low and 23% (31 cases, and 1 with no value). Over amorphous materials of all sorts, they were 1% high and 2% for 50 bond lengths, and 1% high and 13% for 53 coordination numbers. No formation energy or thermal conductivity was compared.", "properties": {"density": {"bar": "met", "least_change_taken_as_resolved": "12%"}, "Young's modulus": {"bar": "missed, with an error in a change of 21% (23% among films), against a bar of 11% and 64% for predicting no change", "least_change_taken_as_resolved": "26%"}, "refractive index": {"bar": "missed, with an error in a change of 4.1% among films, against a bar of 3.5% and 19% for predicting no change", "least_change_taken_as_resolved": "7%"}, "dielectric constant κ": {"bar": "missed, with an error in a change of 37% (45% among films), against a bar of 15% and 90% for predicting no change", "least_change_taken_as_resolved": "57%"}, "Tauc gap": {"bar": "missed, with an error in a change of 23%, against a bar of 9% and 39% for predicting no change", "least_change_taken_as_resolved": "26%"}, "mean bond length": {"bar": "missed, with an error in a change of 2.7% among films, against a bar of 2% and 22% for predicting no change", "least_change_taken_as_resolved": "4%"}, "mean coordination number": {"bar": "missed, with an error in a change of 13% (15% among films), against a bar of 10% and 69% for predicting no change", "least_change_taken_as_resolved": "17%"}}}, "atoms_in_the_cell": {"Al": 8, "B": 12, "O": 64, "Si": 17}, "density_g_per_cm3": 2.296, "youngs_modulus_gpa": 62.723, "mean_coordination": 3.757, "mean_bond_length_angstrom": 1.589, "formation_energy_ev_per_atom": -2.884, "static_dielectric_constant": 4.311, "refractive_index": 1.507, "tauc_gap_ev": 7.489, "bulk_modulus_gpa": 42.092, "shear_modulus_gpa": 25.056, "electronic_dielectric_constant": 2.245, "hse06_gap_between_levels_at_gamma_ev": 6.478, "failures": [], "structure_from_the_learned_potential": {"cubic_cell_side_angstrom": 11.014, "positions_angstrom": {"Al": [[4.716, 10.841, 9.761], [8.071, 3.669, 3.719], [8.298, 8.935, 3.053], [3.718, 0.739, 1.231], [2.37, 0.598, 7.409], [7.75, 10.724, 0.207], [10.021, 0.052, 9.741], [3.992, 4.581, 9.076]], "B": [[6.096, 9.19, 0.917], [6.985, 1.737, 4.636], [2.733, 0.813, 3.673], [7.296, 0.858, 8.674], [4.333, 5.486, 2.271], [3.452, 1.945, 9.691], [0.801, 9.435, 8.283], [0.205, 5.034, 10.502], [2.104, 7.751, 7.126], [10.402, 2.913, 9.72], [2.471, 6.518, 10.505], [4.785, 3.661, 6.571]], "O": [[0.707, 8.485, 4.089], [9.614, 3.743, 3.084], [3.192, 0.809, 8.943], [10.835, 9.685, 9.178], [10.547, 1.535, 2.019], [2.792, 8.891, 2.476], [0.937, 3.775, 1.981], [3.287, 8.278, 6.688], [7.117, 5.05, 3.812], [4.545, 2.31, 6.787], [5.214, 0.681, 2.123], [5.05, 8.437, 1.307], [3.97, 10.839, 6.53], [10.145, 2.462, 6.639], [10.215, 5.977, 7.426], [3.688, 1.437, 4.441], [9.576, 10.664, 0.444], [6.075, 10.068, 10.86], [2.702, 7.651, 0.174], [7.829, 1.746, 7.732], [9.109, 3.426, 9.68], [9.117, 10.501, 3.042], [1.626, 6.703, 6.403], [0.519, 2.426, 4.308], [7.357, 9.238, 1.491], [7.629, 4.836, 0.408], [5.999, 0.715, 8.837], [0.556, 10.128, 2.037], [6.157, 0.875, 5.216], [8.105, 5.831, 9.0], [8.24, 4.359, 6.879], [0.784, 6.352, 2.626], [2.067, 10.739, 4.2], [7.025, 2.171, 3.313], [4.447, 4.619, 7.411], [3.062, 3.164, 9.421], [5.38, 5.719, 1.439], [8.226, 0.114, 9.45], [1.323, 5.692, 0.115], [0.802, 4.348, 6.05], [5.743, 6.656, 5.412], [4.429, 5.432, 3.604], [10.038, 5.616, 10.752], [5.472, 3.922, 5.401], [9.494, 7.692, 2.827], [2.536, 1.18, 2.385], [1.742, 1.95, 6.585], [5.795, 3.23, 1.391], [5.885, 8.938, 6.585], [7.992, 2.5, 5.235], [3.05, 6.008, 9.464], [7.911, 7.102, 6.69], [1.36, 8.169, 8.204], [4.409, 9.437, 8.762], [3.459, 10.238, 0.301], [7.509, 1.272, 0.905], [10.699, 1.627, 9.581], [1.231, 10.373, 7.414], [3.105, 5.267, 1.714], [10.489, 6.318, 4.887], [4.239, 1.543, 10.78], [0.416, 3.84, 9.933], [7.395, 8.574, 4.478], [5.426, 4.529, 10.052]], "Si": [[0.284, 5.856, 6.214], [3.476, 8.782, 1.02], [4.612, 1.116, 5.71], [10.193, 10.971, 1.956], [1.519, 5.25, 1.776], [0.575, 2.764, 5.908], [10.926, 2.848, 2.866], [5.721, 5.303, 4.572], [8.593, 5.867, 7.457], [1.512, 9.568, 3.215], [8.659, 4.916, 10.205], [8.585, 2.779, 6.801], [10.804, 7.229, 3.585], [4.434, 9.285, 7.199], [6.777, 7.85, 5.754], [6.319, 1.772, 1.806], [6.024, 4.57, 0.491]]}}, "structure_relaxed_by_dft": {"cubic_cell_side_angstrom": 11.014, "positions_angstrom": {"Al": [[4.72, 10.851, 9.76], [8.063, 3.669, 3.723], [8.293, 8.943, 3.05], [3.717, 0.747, 1.23], [2.374, 0.581, 7.399], [7.75, 10.728, 0.205], [10.024, 0.052, 9.749], [3.99, 4.588, 9.076]], "B": [[6.09, 9.196, 0.918], [6.989, 1.723, 4.632], [2.735, 0.82, 3.678], [7.299, 0.866, 8.674], [4.327, 5.493, 2.269], [3.446, 1.95, 9.686], [0.81, 9.415, 8.305], [0.209, 5.037, 10.496], [2.114, 7.735, 7.141], [10.415, 2.913, 9.71], [2.466, 6.526, 10.498], [4.791, 3.667, 6.573]], "O": [[0.704, 8.483, 4.106], [9.61, 3.731, 3.103], [3.197, 0.812, 8.928], [10.845, 9.68, 9.2], [10.552, 1.539, 2.005], [2.782, 8.886, 2.48], [0.923, 3.786, 1.972], [3.292, 8.277, 6.701], [7.113, 5.054, 3.802], [4.562, 2.309, 6.786], [5.211, 0.677, 2.121], [5.039, 8.445, 1.305], [3.976, 10.836, 6.534], [10.147, 2.454, 6.621], [10.223, 5.97, 7.428], [3.691, 1.442, 4.45], [9.574, 10.67, 0.447], [6.068, 10.084, 10.863], [2.7, 7.659, 0.167], [7.836, 1.753, 7.734], [9.116, 3.426, 9.677], [9.102, 10.515, 3.042], [1.633, 6.693, 6.411], [0.536, 2.413, 4.296], [7.352, 9.251, 1.494], [7.625, 4.818, 0.41], [5.999, 0.721, 8.835], [0.547, 10.129, 2.055], [6.159, 0.858, 5.206], [8.107, 5.831, 9.0], [8.249, 4.362, 6.869], [0.779, 6.366, 2.617], [2.068, 10.742, 4.207], [7.029, 2.162, 3.309], [4.441, 4.622, 7.412], [3.057, 3.172, 9.423], [5.375, 5.724, 1.433], [8.231, 0.121, 9.454], [1.318, 5.709, 0.111], [0.805, 4.337, 6.043], [5.745, 6.658, 5.414], [4.426, 5.441, 3.604], [10.036, 5.605, 10.761], [5.477, 3.928, 5.399], [9.494, 7.706, 2.829], [2.54, 1.19, 2.387], [1.745, 1.931, 6.577], [5.777, 3.234, 1.404], [5.893, 8.939, 6.594], [7.985, 2.498, 5.235], [3.046, 6.009, 9.46], [7.917, 7.105, 6.688], [1.372, 8.147, 8.23], [4.418, 9.442, 8.77], [3.448, 10.246, 0.303], [7.498, 1.279, 0.894], [10.708, 1.623, 9.577], [1.25, 10.346, 7.427], [3.096, 5.277, 1.717], [10.495, 6.309, 4.886], [4.24, 1.538, 10.772], [0.426, 3.85, 9.912], [7.389, 8.582, 4.476], [5.415, 4.516, 10.055]], "Si": [[0.292, 5.846, 6.213], [3.463, 8.788, 1.022], [4.621, 1.114, 5.713], [10.187, 10.976, 1.958], [1.512, 5.26, 1.771], [0.582, 2.753, 5.897], [10.927, 2.848, 2.862], [5.72, 5.308, 4.567], [8.599, 5.868, 7.455], [1.508, 9.565, 3.231], [8.654, 4.913, 10.207], [8.589, 2.779, 6.794], [10.801, 7.23, 3.588], [4.441, 9.285, 7.205], [6.78, 7.852, 5.754], [6.314, 1.776, 1.808], [6.016, 4.567, 0.494]]}}, "run_times": ["melt and quench on the learned potential PET-MAD-S 1.6 (with VASP's single points, to correct its pressure), 6 runs (98 to 101 atoms): 2,856 to 4,295 s each on 4 vCPUs (Intel Xeon).", "r²SCAN+rVV10 relaxation in VASP, 6 runs (98 to 101 atoms): 177 to 959 s each on 16 vCPUs (AMD EPYC, Intel Xeon).", "r²SCAN response to a field in VASP, 4 runs (98 to 101 atoms): 619 to 1,668 s each on 16 vCPUs (AMD EPYC, Intel Xeon).", "r²SCAN response to a field in VASP (again, by damped steps, as the Born charges had missed their sum rule), 2 runs (98 to 101 atoms): 1,639 to 2,380 s each on 16 vCPUs (AMD EPYC).", "r²SCAN+rVV10 force constants in VASP, 4 runs (98 to 101 atoms): 533 to 668 s each on 16 vCPUs (AMD EPYC).", "r²SCAN+rVV10 elastic constants in VASP, 6 runs (98 to 101 atoms): 648 to 1,191 s each on 16 vCPUs (AMD EPYC, Intel Xeon).", "HSE06 levels in VASP, 4 runs (98 to 101 atoms): 82 to 131 s each on 16 vCPUs (AMD EPYC, Intel Xeon).", "r²SCAN optical spectrum in VASP, 4 runs (98 to 101 atoms): 412 to 706 s each on 16 vCPUs (AMD EPYC, Intel Xeon)."]}